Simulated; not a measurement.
{"step": "SiCl2N(CH3)2* → SiClN(CH3)2* + Cl*", "face": "C54-TiSi₂(111)", "about": "Part of a network of reactions for the thermal atomic layer deposition of TiSi2 on itself. The slab was cut from the crystal at rev-vdW-DF2's lattice (a = 4.805, b = 8.267, c = 8.541 Å), and is 6.9 Å thick, with its lowest 42% of atoms held and Si outermost. In rev-vdW-DF2 it had the lowest surface energy of 26 endings of 9 low-index faces that aren't polar, each in its smallest cell, at chemical potentials midway between those of the film's equilibria with its two neighbouring solids. In rev-vdW-DF2's tests of this slab with Cl, CO and an adatom, a finer k-mesh than the energies' moved an energy of adsorption by up to 0.01 eV (1.1%), a wider cell (where the site was the same) by 0.006 eV (0.5%), and more held layers by 0.04 eV (3.5%), where the percentages are of those energies' mean size. The film is taken to be this form of the crystal, though it may grow in another, or be amorphous.", "method": "Plane-wave PAW DFT in our DFT code. rev-vdW-DF2 made the structures and vibrations, from starts that learned potentials proposed, and r²SCAN+rVV10, optB88-vdW and RPBE are single points on those structures. optB88-vdW is close kin to rev-vdW-DF2, so their agreement shows little, and RPBE has no dispersion, so it binds large fragments too weakly. A star marks what is adsorbed. Each fragment is alone in its cell on a clean face, where a film that grows is crowded and rough. Energies are electronic, with no zero-point energy unless they say so. The slab is Ti24Si48, with its lowest 30 atoms held, in a cell of 1.36 nm² by 25 Å, with a dipole correction. Its k-mesh is 2×2 shifted for structures and 3×3 for energies, which are extrapolated from a Gaussian smearing of 0.2 eV. Each energy had a search for lower electronic states. rev-vdW-DF2's also tested for a magnet, and the other methods have spin only where it found one. Wavenumbers are with the slab held still, so by the reduced mass the stretch of a bond to one of its atoms is too low, by up to about half where that atom is much the lighter. Reactants and products are each at their lowest found, and apart, from runs that aren't among those timed here. Atoms count as bonded within 1.22 times the sum of their covalent radii plus 0.1 Å, and hollows of different stacking aren't told apart.", "search": "The learned potential PET-MAD began 18 scans and 40 guesses with the bonds half made, and refined the lowest, which it also tried at 24 other places. Another learned potential climbed from 32 copies of the lowest tops. DFT tried 4 of the lowest paths, and a lower one may exist. Moves between sites and conformers are taken to be faster than the step. One calculator jumped between all these structures, which is the likely cause of any warning on its trajectory's energy.", "known_errors": ["Against 15 barriers of small molecules on Ru, Rh, Ir and NiAl, derived from measurements (three are those of functionals that match molecular beams, one of them RPBE), the mean absolute error was 0.41 eV (46% of the mean size) in rev-vdW-DF2, 0.50 (55%) in r²SCAN+rVV10, 0.35 (39%) in optB88-vdW and 0.16 (18%) in RPBE. On average rev-vdW-DF2 put the 7 from the gas 0.56 eV (77%) too low, the 5 splittings on the surface 0.29 eV (31%) too low and the 3 recombinations 0.28 eV (22%) too high. In rev-vdW-DF2, 29 differences between them of over 0.2 eV (0.87 on average) were 58% off, and 86% had the right sign. So rev-vdW-DF2 missed our pass mark (0.2 eV and 25%, with differences under 50% off and 85% right in sign). RPBE met it. Trends between faces are barely tested. No measured case had a halogen, a precursor or a large ligand, or was on Mo or a silicide.", "A random 162 steps were searched again on PET-MAD alone, about three times as hard and from another seed. In rev-vdW-DF2 its top was over 0.1 eV lower (about 14% of a typical barrier) in 24, and that much higher in 11. Only 10 of the lower ones were converged saddles that lead to the products, and those were at most 0.5 eV lower.", "As a test of the program alone, VASP made r²SCAN+rVV10 single points on the same structures for 1099 steps of smaller fragments without spin. Its barriers differed from our DFT code's by a mean 0.004 eV (0.6% of their mean size), and by at most 0.03."], "outcome": "The top is a saddle that was converged on DFT's forces, with a negative curvature along its mode. DFT relaxations from its two sides gave the structures before and after it. Those could stop at 0.05 eV/Å, so either may be a shelf and no true minimum.", "top_above_the_reactants_eV": {"rev-vdW-DF2": 0.63, "r²SCAN+rVV10": 0.76, "optB88-vdW": 0.62, "RPBE": 0.68, "range": "0.14 eV, 21% of their mean size (0.14 eV without RPBE)"}, "reaction_energy_eV": {"rev-vdW-DF2": 0.37, "r²SCAN+rVV10": 0.41, "optB88-vdW": 0.43, "RPBE": 0.33, "range": "0.10 eV, 26% of their mean size (0.06 eV without RPBE)", "signs": "agree"}, "rates": {"about": "By transition-state theory, at kT/h over the highest in free energy of the top and the two sides, with no tunnelling, diffusion or count of equivalent paths. Where two fragments meet, a constant is per site, and is to be multiplied by both coverages. The adsorbate's atoms vibrate harmonically on a rigid slab, with imaginary modes and those under 50 cm⁻¹ raised to that, which understates the entropy of what is loosely bound.", "°C": [200, 300, 400], "forward": {"rev-vdW-DF2_zero_point_change_to_the_top_eV": -0.02, "rev-vdW-DF2_prefactor_over_the_top_at_300_°C_per_s": "2.7e+12", "log10_rate_constant_per_s": {"rev-vdW-DF2": [5.9, 7.0, 7.8], "r²SCAN+rVV10": [4.5, 5.9, 6.9], "optB88-vdW": [6.0, 7.1, 7.9], "RPBE": [5.4, 6.6, 7.5], "range": [1.5, 1.2, 1.0], "range_without_RPBE": [1.5, 1.2, 1.0]}}, "backward": {"rev-vdW-DF2_zero_point_change_to_the_top_eV": 0.01, "rev-vdW-DF2_prefactor_over_the_top_at_300_°C_per_s": "7.6e+11", "log10_rate_constant_per_s": {"rev-vdW-DF2": [9.0, 9.5, 9.8], "r²SCAN+rVV10": [8.0, 8.7, 9.2], "optB88-vdW": [9.8, 10.1, 10.4], "RPBE": [8.0, 8.7, 9.2], "range": [1.8, 1.4, 1.2], "range_without_RPBE": [1.8, 1.4, 1.2]}}}, "in_rev-vdW-DF2": {"apart": {"SiCl2N(CH3)2*": "N to 1 Si; Si to 1 Si and 1 Ti", "SiClN(CH3)2*": "N to 1 Si; Si to 2 Si and 1 Ti", "Cl*": "Cl to 1 Si and 1 Ti"}, "along_the_path": {"before": {"eV_against_the_top_on_the_structures_mesh": -0.24, "parting_Si10–Cl11_Å": 2.14, "bonded": "N to 1 Si; Si to 2 Si and 1 Ti"}, "top": {"eV_against_the_top_on_the_structures_mesh": 0.0, "parting_Si10–Cl11_Å": 2.7, "bonded": "N to 1 Si; Si to 3 Si and 1 Ti; Cl to 1 Si"}, "after": {"eV_against_the_top_on_the_structures_mesh": -0.12, "parting_Si10–Cl11_Å": 3.51, "bonded": "N to 1 Si; Si to 2 Si and 1 Ti; Cl to 1 Si"}}, "at_the_top": {"bonds_to_the_slab_Å": {"N5–Si(s)": [2.09], "Si10–Ti(s)": [2.42], "Si10–Si(s)": [2.69, 2.79, 2.87], "Cl11–Si(s)": [2.29]}, "own_bonds_Å": {"C1–N5": 1.49, "N5–C6": 1.48, "N5–Si10": 1.88, "Si10–Cl11": 2.7, "Si10–Cl12": 2.09}, "bader_charge_e": -0.85, "bader_charges_e": {"C1": 0.28, "N5": -1.46, "C6": 0.28, "Si10": 1.3, "Cl11": -0.68, "Cl12": -0.73}, "work_function_eV": {"clean": 4.68, "with_it": 4.44}, "d_band_centre_of_the_bonded_atoms_when_clean_eV": 1.13, "largest_move_of_a_slab_atom_Å": 0.54, "wavenumbers_cm-1": "89i 62 67 78 110 151 161 184 204 213 237 252 308 320 376 428 516 537 877 1002 1070 1095 1138 1203 1382 1409 1421 1424 1442 1442 2929 2932 3001 3005 3024 3026", "structure_Å": "C1 0.00 0.00 2.70; H2 -0.74 0.81 2.67; H3 0.96 0.38 2.34; H4 0.12 -0.35 3.74; N5 -0.48 -1.11 1.84; C6 -1.77 -1.60 2.39; H7 -2.21 -2.36 1.73; H8 -1.61 -2.04 3.39; H9 -2.47 -0.75 2.48; Si10 0.77 -2.44 1.38; Cl11 -0.45 -4.63 2.38; Cl12 2.11 -2.46 2.99; Si(s) -0.59 -0.57 -0.17; Ti(s) 0.73 -2.76 -1.02; Si(s) -0.80 -4.49 0.12; Si(s) 1.91 -0.51 -0.10"}}, "run_times": ["a search for a fragment's poses with the learned potential PET-MAD (84 atoms): 561 s on 16 vCPUs (AMD EPYC).", "a search for a step's saddles with the learned potential PET-MAD (84 atoms): 314 s on 16 vCPUs (Intel Xeon).", "rev-vdW-DF2 search for a saddle and its ends in our DFT code, with the learned potential PET-MAD choosing the steps, 2 runs (84 atoms): 428 to 708 s each on 16 vCPUs (AMD EPYC).", "rev-vdW-DF2 relaxation of a slab in our DFT code (72 atoms): 25 s on 16 vCPUs (AMD EPYC).", "rev-vdW-DF2 single point on a slab in our DFT code, with a search for lower electronic states, 3 runs (72 to 84 atoms): 14 to 378 s each on 16 vCPUs (AMD EPYC).", "r²SCAN+rVV10 single point on a slab in our DFT code, with a search for lower electronic states, 2 runs (72 to 84 atoms): 85 to 210 s each on 16 vCPUs (AMD EPYC).", "optB88-vdW single point on a slab in our DFT code, with a search for lower electronic states, 2 runs (72 to 84 atoms): 27 to 65 s each on 16 vCPUs (AMD EPYC).", "RPBE single point on a slab in our DFT code, with a search for lower electronic states, 2 runs (72 to 84 atoms): 19 to 46 s each on 16 vCPUs (AMD EPYC).", "searches for saddles and their ends with a learned potential, and not DFT (84 atoms): 29 s on one shared H100.", "rev-vdW-DF2 force constants of an adsorbate by finite differences in our DFT code, 2 runs (84 atoms): 614 to 675 s each on 16 vCPUs (AMD EPYC)."]}